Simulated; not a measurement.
{"formula": "PtCuAg2", "space_group": "P4mm", "property": "orbital make-up of the electronic states", "method": {"name": "r²SCAN, with Löwdin's projections of the states", "program": "our DFT code", "known_error": "In our tests on 61 crystals, our DFT code and VASP agreed within 0.05 eV on a centre and 1 point on a share nine times in ten, but another choice of orbitals often changes a share by 10 to 60% of itself, and typically moves a centre by 0.1 eV, or by 0.3 for an early metal's d and 0.7 for a metal's p."}, "notes": ["Our DFT code projects the states on free atoms' orbitals, made orthogonal by Löwdin's method, and our own script averages over energy, so counts and shares are approximate.", "A shell's centre is the mean energy of the middle 80% of its filled states, over all its element's atoms, and its marks are the means around their 10% and 90% points. Its count includes its share of the bonds, so a formally empty shell has one too.", "Energies are from the Fermi level, and states are counted down to −12 eV. A shell may have gaps between its marks, so its centre is a mean and needn't be a level. Weight in a distant band can pull a mark far out, and the centre too.", "Densities of states are of both spins, and are converged to about 5%, except beside narrow peaks and in dips. Those at the Fermi level are averaged over about 0.1 eV, so beside a steep edge they take in its tail.", "These states are calculated without spin–orbit coupling, which would split Pt 5d."], "caution": "Some of these results are doubtful; see the notes after them.", "structure": {"cell": {"a": 2.843, "c": 7.551}, "sites": [["Pt", "1a", 0, 0, 0], ["Cu", "1b", 0.5, 0.5, 0.2158], ["Ag", "1a", 0, 0, 0.4524], ["Ag", "1b", 0.5, 0.5, 0.7306]], "relaxed_in": "r²SCAN", "starting_structure": "a calculated one from the Alexandria database"}, "values": {"filled_shells": {"Pt 5d": {"electrons_per_atom": 9.2, "centre_eV": -2.77, "lower_mark_eV": -5.3, "upper_mark_eV": -0.7}, "Cu 3d": {"electrons_per_atom": 9.8, "centre_eV": -2.39, "lower_mark_eV": -4.2, "upper_mark_eV": -1.1}, "Ag 4d": {"electrons_per_atom": 9.9, "centre_eV": -4.69, "lower_mark_eV": -6.1, "upper_mark_eV": -3.0}}, "states_at_the_fermi_level_per_eV_per_atom": 0.32, "mean_states_per_eV_per_atom_in_ranges_from_the_fermi_level": {"−1.5 to 0 eV": 0.9, "−0.3 to 0 eV": 0.36, "0 to 0.3 eV": 0.3, "0 to 1.5 eV": 0.25}, "shares_at_the_fermi_level_percent": {"Pt 5d": 32, "Cu 3d": 12, "Ag 4d": 7, "the rest": 49}, "states_at_the_fermi_level_per_eV_per_atom_of_its_element": {"Pt 5d": 0.41, "Cu 3d": 0.15, "Ag 4d": 0.045}}, "ground_state": {"method": "r²SCAN", "program": "our DFT code", "energy_above_hull_meV_per_atom": 55, "magnetic_order": "none"}, "notes_on_the_results": {"notes": ["Within 1.5 eV of the Fermi level the density of states, per eV and atom and averaged over about 0.1 eV, is highest (1.51) at −0.95 eV. Within 1.5 eV of the Fermi level it is lowest (0.22) at +1.20 eV.", "The rest of the states lies in shells that aren't named, such as most elements' outer s, or in no orbital, as between the atoms. At the Fermi level it is so large that the named shells are a poor description. Most metals' empty p shells aren't projected on, so their neighbours' counts and shares take in part of that weight."]}, "run_times": {"this_property": ["Our DFT code, r²SCAN single point with density of states (4 atoms, 720 k-points, 4,761-point k-mesh for the density of states): 36 s on 4 vCPUs (AMD EPYC)."]}}